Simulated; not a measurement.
{"formula": "CeRu4As12", "space_group": "Im-3", "property": "vacancy", "of": {"defect": "Ru vacancy", "charge": 0}, "method": {"name": "r²SCAN supercell, relaxed in a fixed cell", "program": "dft", "known_error": "In 25 pure metals the vacancy's energy was 0.3 eV from the measured one on average and up to 1.1 eV off; no alloy or metallic compound was checked, and of magnetic compounds only two oxides, whose O vacancies were 0.3 and 0.9 eV too high."}, "notes": ["The remaining notes are on the crystal's structure and ground state.", "r²SCAN leaves the 4f electron of trivalent Ce at the Fermi level, which can make an insulator a metal. A partly filled 4f shell has several states in r²SCAN, and a calculation can end in one that is up to 0.1 eV per atom above the lowest.", "r²SCAN can give a metal moments that are too large, or that the real one lacks, and can choose the wrong order."], "caution": "Some of these results are doubtful; see the notes after them.", "structure": {"cell": {"a": 8.529}, "sites": [["Ce", "2a", 0, 0, 0], ["Ru", "8c", 0.25, 0.25, 0.25], ["As", "24g", 0, 0.1493, 0.3489]], "relaxed_in": "r²SCAN", "starting_structure": "a calculated one from the Materials Project"}, "values": {"formation_energy_with_its_atom_put_in_its_element_eV": null, "element_as": null, "change_of_net_moment_muB": null}, "ground_state": {"method": "r²SCAN", "program": "dft", "energy_above_hull_meV_per_atom": 0, "magnetic_order": "antiferromagnetic"}, "notes_on_the_results": {"notes": ["Those differ slightly, which adds to the error of any difference between the runs, and can by itself fail a check.", "Its energy isn't settled. Its run on the final, finer k-points didn't finish, which leaves only its energy on the relaxation's. In a supercell of 68 atoms that repeats every 12.1 Å, the calculation gave 3.64 eV for the vacancy, against hcp Ru (space group P6_3/mmc). A lone vacancy's energy in this crystal may be very different, so nothing here counts as a value. A learned potential (PET-OMat) gave DFT its first guess.", "The remaining notes are on the crystal's structure and ground state.", "The ground state's bands, in r²SCAN, touch or overlap only slightly, and that functional can close a real gap."]}, "run_times": {"this_property": ["The learned potential PET-OMat, relaxations of a supercell with a vacancy (67 atoms, 1 defect position): 27 s on 16 vCPUs (AMD EPYC).", "r²SCAN relaxation in a fixed cell, with its SCF unconverged (67 atoms, 16 k-points, spin-polarised): 24 min on 16 vCPUs (Intel Xeon).", "r²SCAN relaxation in a fixed cell (67 atoms, 16 k-points, spin-polarised, 5 steps): 51 min on 32 vCPUs (AMD EPYC).", "r²SCAN single point, 3 runs (spin-polarised): from 11 s (34 atoms, 32 k-points) to 2.7 min (67 atoms, 16 k-points) on 16 vCPUs, summing to 3.5 min.", "r²SCAN single point, with its SCF unconverged (67 atoms, 5×5×5 k-mesh, spin-polarised): 5.2 h on 16 vCPUs (Intel Xeon).", "r²SCAN single point, out of memory (67 atoms, 5×5×5 k-mesh, spin-polarised): 3 s on 32 vCPUs (AMD EPYC).", "r²SCAN single point, unfinished (67 atoms, 5×5×5 k-mesh, spin-polarised): 7.5 h on 16 vCPUs (AMD EPYC).", "r²SCAN relaxation in a fixed cell (68 atoms, 16 k-points, spin-polarised, 4 steps): 1.8 min on 16 vCPUs (Intel Xeon).", "Together these used 239 vCPU-hours.", "Its runs, timed or not, include those on the perfect crystal, but not any shared ones behind its element's energy."]}}